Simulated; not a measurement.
{"formula": "RbPuWO6", "space_group": "Imma", "property": "effective masses", "method": {"name": "r²SCAN without spin–orbit coupling or phonons, as the bare bands' conductivity masses, averaged over each edge's carriers at 300 K", "program": "The DFT code and BoltzTraP2 26.3.1"}, "notes": ["A carrier's mass is the harmonic mean over directions.", "The distance to the next band is the least at one k-point, among the states within 0.1 eV of the edge.", "The masses are averaged over magnetic domains.", "The moments are held in their order, which a real crystal may have lost at 300 K. Another order, even of nearly the same energy, can halve or double a heavy mass.", "In reality an actinide's 5f bands are much changed by spin–orbit coupling and by correlation, which are left out, so the figures for any edge that is made of them are only a rough guide.", "The remaining notes are on the crystal's structure and ground state.", "A partly filled 5f shell has several states in r²SCAN, and a calculation can end in one that is up to 0.1 eV per atom above the lowest, with another gap and another ranking of the magnetic orders.", "r²SCAN puts the filled 5f levels of plutonium too high and the empty ones too low, so the real gap may be much wider than r²SCAN's, as it was by 1.5 to 2 eV in our tests of three dioxides.", "With spin–orbit coupling a gap in r²SCAN is usually too narrow, so it needn't be nearer the real one than the gap without.", "r²SCAN can choose the wrong magnetic order, or give one to a crystal that really has none."], "caution": "Some of these results are doubtful; see the notes after them.", "structure": {"cell": {"a": 7.416, "b": 7.664, "c": 10.718}, "sites": [["Rb", "4e", 0, 0.25, 0.6188], ["Pu", "4a", 0, 0, 0], ["W", "4c", 0.25, 0.25, 0.25], ["O", "4e", 0, 0.25, 0.2951], ["O", "4e", 0, 0.25, 0.921], ["O", "16j", 0.2066, 0.0727, 0.1291]], "relaxed_in": "r²SCAN", "starting_structure": "a calculated one from the Alexandria database"}, "values": {"electron_mass_mₑ": 14, "electron_masses_by_direction_mₑ": {"along b": 10, "along c": 15, "along a": 20}, "electron_density_of_states_mass_mₑ": 6.9, "effective_density_of_conduction_states_at_300_K_per_cm3": 4.5e+20, "distance_to_the_next_conduction_band_of_its_spin_eV": 0.0, "hole_mass_mₑ": 6.0, "hole_masses_by_direction_mₑ": {"along b": 3.2, "along c": 8.8, "along a": 14}, "hole_density_of_states_mass_mₑ": 6.5, "effective_density_of_valence_states_at_300_K_per_cm3": 4.2e+20, "distance_to_the_next_valence_band_of_its_spin_eV": 0.0}, "ground_state": {"method": "r²SCAN", "program": "dft", "energy_above_hull_meV_per_atom": 81, "magnetic_order": "antiferromagnetic"}, "notes_on_the_results": {"notes": ["The gap of these bands, 1.08 eV, is well under HSE06's, 2.37, so their edges may be other states than the real ones, or have other shapes.", "The magnetic cell is twice as large as the crystal's primitive cell. That folds the bands, so the next band can be the same one, brought from another wavevector.", "The remaining notes are on the crystal's structure and ground state.", "The ground state's moments on plutonium are the spins alone, without the orbital moments that spin–orbit coupling brings. The real moments on plutonium, and their order, may be quite different, or they may vanish.", "In its magnetic order, a distortion shifts atoms by up to 0.06 Å, which is averaged out in the structure that is given.", "The ground state's band edges weren't searched for again with spin–orbit coupling, so its gap with that may be too wide."], "on_the_method": {"known_error": "We have no test on magnets or on bands as narrow as its electrons' and holes', whose masses depend strongly on the functional, and whose real carriers often hop as small polarons."}}, "run_times": {"this_property": ["r²SCAN single point with band energies, 7 runs (36 atoms, 64 k-points, spin-polarised): from 2.7 min (bands at 30 k-points) to 10 min (bands at 209 k-points) on 16 vCPUs (Intel Xeon), summing to 49 min.", "BoltzTraP2, band interpolation and Boltzmann transport (36 atoms, 24 bands, 308 irreducible k-points): 6 s on 4 vCPUs (AMD EPYC).", "Together these used 13 vCPU-hours."]}}